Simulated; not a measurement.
{"material": "amorphous SiO₂/largely crystalline HfO₂ with an oxide layer of 75% Ag and 25% C", "family": "dipole layers between amorphous silica and largely crystalline hafnia", "design": {"dopant": "C", "codopant": "Ag", "share": 75}, "added_cations_1e14_per_cm2": {"Ag": 5.44, "C": 1.81}, "method": "Learned potentials made this structure. NEP89 quenched the two films, and PET-MAD relaxed them, and then, with every mass set to 25 u, melted the middle of the stack at 5000 K, held it at 3200 K for 4.5 ps, cooled it to 1400 K in 9 ps and then to 100 K, and relaxed it. r²SCAN at 500 eV (PAW, Γ point, dipole correction) then relaxed it for up to 12 steps, towards 0.12 eV/Å. Atoms tagged 0 stayed where the potentials put them, and those tagged 2 moved as one body. The undoped stacks' and crystalline oxides' values were calculated beforehand in the DFT code, with the same PAW files. A threshold shift is the vacuum step of a blank, which is the same stack with a layer of HfO₂, less this stack's. In trials with C alone, no chain of bonds joined the silica to the hafnia in 12 of 16 cells. The shift of such a cell is that of two separate faces with the oxide between them, and not of a bonded gate stack. About half of the carbon was free CO₂.", "check_against_measurements": "This method missed its check: for six elements, differences between mean shifts were 0.32 V off, where 0.25 was allowed and predicting no change gives 0.44. That supports a large change's direction, and not its size. The other quantities are unchecked. No measured shift was compared for Ag. No measured shift was compared for C.", "limits": "There is no silicon channel, gate metal or fixed charge, and the layer was put at the interface by hand. The potentials have no explicit long-range electrostatics. PET-MAD's energies favour large dipoles more than r²SCAN's do, so it probably exaggerates differences between layers. The slab's free faces can set its gap. The melt's height is fixed by an assumed volume for each oxide, which the added thickness mostly repeats.", "note": "This is one small glass. Its step scatters from glass to glass by 0.6 to 1.2 V, depending on the layer, so only the mean of many is a prediction. A state's shares are as the DFT code divides it among the atoms, and another division would give other shares.", "zero_of_the_shifts": "The blank only adds HfO₂ to HfO₂, which should shift nothing, yet its vacuum step lies 0.26 ± 0.05 V from that of the stack with no layer, for an unknown cause. So the zero of these shifts is unsure by about that much, and those from the blank were mostly more negative than the measured ones.", "threshold_shift_of_all_cells_V": {"mean": -0.906, "standard_error": 0.093, "cells": 125, "mean_from_the_stack_with_no_layer": -0.631}, "r2SCAN": {"vacuum_step_hafnia_less_silica_eV": -0.573, "slab_gap_eV": 2.262, "highest_filled_state_shares": {"Si": 0.0, "O": 0.43, "Hf": 0.04, "C": 0.0, "Ag": 0.53}, "lowest_empty_state_shares": {"Si": 0.02, "O": 0.36, "Hf": 0.02, "C": 0.01, "Ag": 0.58}, "threshold_shift_V": -0.846, "largest_force_left_eV_per_angstrom": 0.05, "dopants": {"Ag": {"effective_coordination_number": 2.95, "oxygen_bond_angstrom": 2.3, "share_of_its_oxygens_on_Si": 0.28, "share_of_its_oxygens_on_Hf": 0.78}, "C": {"effective_coordination_number": 2.91, "oxygen_bond_angstrom": 1.278, "share_of_its_oxygens_on_Si": 0.17, "share_of_its_oxygens_on_Hf": 0.67}}, "Si_O_Si_bridges": 44, "oxygens_on_one_Si": 8, "O_O_bonds": 0}, "structure_from_the_learned_potentials": {"cell_angstrom": [10.5, 10.5, 29.0], "elements": "Si O O Si Si Si Si O O Si Si O Si O O O O O O Si O O Si O O O O Si O Si O Si O O O O O O Si O O O Si O Si O Si Si O Si O Si Si O O Si O O O O O O O Si O Si O O O O O O O O O Hf Hf Hf O O O Hf O Hf O Hf O Hf Hf Hf O O O Hf O O Hf Hf O O Hf Hf O O O Hf O O Hf O O Hf O O O O O Hf Hf O O Hf O O Hf O O Hf Hf O O O O O O O O O O O Hf O O O C O Ag O Ag Ag O Ag O Ag C O O O Ag", "tags": "000110000011010101110110011001011111011101001111100011011110010010101010121212222212222122112112112121211122111211212122112212222111211211211122111111111111111", "positions_angstrom": [[0.76, 0.581, 5.943], [4.452, 4.374, 8.109], [8.65, 3.185, 6.832], [1.825, 2.966, 13.185], [8.508, 3.852, 10.118], [4.683, 7.5, 6.643], [5.706, 1.906, 6.036], [0.191, 9.733, 6.65], [2.17, 0.05, 5.291], [8.631, 1.666, 6.243], [6.95, 7.181, 10.889], [3.642, 7.668, 10.76], [9.533, 9.768, 7.792], [10.455, 6.257, 12.79], [4.379, 6.017, 6.03], [6.808, 8.596, 14.645], [1.183, 1.844, 6.868], [1.811, 10.445, 10.675], [0.521, 3.742, 12.654], [7.522, 1.927, 11.808], [5.341, 3.475, 5.771], [5.607, 10.113, 9.432], [5.838, 4.362, 10.855], [3.704, 10.429, 7.546], [3.813, 7.754, 7.999], [4.269, 10.446, 11.77], [8.402, 7.335, 11.554], [9.352, 4.511, 7.436], [2.787, 3.875, 6.132], [9.746, 4.76, 12.821], [4.206, 8.718, 5.652], [8.358, 8.532, 15.087], [10.132, 9.914, 9.297], [8.667, 7.298, 16.171], [6.344, 3.198, 11.956], [8.204, 2.095, 13.221], [7.197, 1.58, 5.493], [6.143, 8.493, 11.414], [3.267, 4.364, 9.199], [6.124, 5.874, 11.424], [8.646, 0.603, 7.486], [4.241, 4.144, 10.546], [1.56, 3.396, 7.08], [2.054, 3.38, 8.625], [2.965, 7.385, 9.351], [5.048, 4.992, 13.603], [9.718, 7.677, 12.41], [3.078, 0.836, 11.071], [1.547, 8.197, 9.234], [7.62, 7.162, 7.791], [9.89, 1.242, 5.25], [4.726, 0.668, 8.576], [5.673, 9.994, 11.055], [2.509, 1.974, 12.102], [8.622, 8.436, 7.788], [0.816, 9.269, 10.185], [7.101, 6.995, 9.309], [3.815, 1.435, 9.728], [2.954, 4.237, 13.417], [9.582, 4.357, 9.032], [0.354, 4.46, 6.801], [0.233, 8.578, 11.545], [4.675, 0.869, 5.316], [4.265, 4.461, 6.485], [8.451, 2.272, 10.512], [3.661, 10.243, 5.921], [2.533, 5.791, 9.304], [8.454, 5.859, 7.207], [8.875, 4.648, 11.464], [5.608, 1.663, 7.653], [6.954, 4.186, 9.673], [6.298, 7.531, 6.904], [3.41, 3.595, 18.859], [6.556, 1.564, 23.748], [8.94, 9.733, 16.035], [5.118, 1.563, 22.222], [6.819, 10.33, 19.665], [10.373, 5.058, 22.218], [6.23, 10.312, 21.935], [9.0, 5.057, 23.686], [3.704, 6.818, 21.742], [10.368, 1.562, 22.219], [6.807, 0.512, 11.588], [5.115, 8.564, 22.228], [3.702, 10.316, 21.74], [7.703, 10.311, 23.32], [8.962, 3.303, 21.734], [1.244, 6.891, 19.588], [7.706, 6.811, 23.32], [7.706, 3.308, 23.318], [5.672, 8.592, 20.118], [0.366, 10.151, 17.943], [3.744, 8.568, 23.7], [7.409, 2.134, 17.466], [8.302, 5.88, 18.957], [8.956, 6.813, 21.735], [1.201, 10.383, 19.66], [4.417, 1.726, 18.584], [1.304, 8.563, 23.747], [4.639, 2.927, 14.189], [2.453, 6.813, 23.324], [1.59, 3.124, 19.664], [6.239, 3.311, 21.927], [2.672, 1.215, 19.449], [8.733, 4.596, 14.06], [7.943, 5.565, 17.01], [0.989, 3.31, 21.927], [6.561, 5.059, 23.748], [6.949, 3.512, 14.284], [0.142, 8.557, 20.111], [3.501, 4.676, 16.43], [2.455, 3.31, 23.321], [1.497, 2.392, 14.656], [6.611, 4.734, 15.801], [0.982, 6.812, 21.934], [7.936, 8.671, 18.937], [0.98, 10.314, 21.933], [6.753, 6.882, 19.725], [2.451, 10.314, 23.324], [8.996, 8.563, 23.69], [6.134, 6.474, 17.749], [2.4, 3.059, 16.403], [3.746, 1.563, 23.696], [3.711, 3.309, 21.738], [4.716, 4.977, 18.022], [6.231, 6.814, 21.936], [1.309, 5.06, 23.747], [10.367, 8.563, 22.22], [5.122, 5.06, 22.223], [0.787, 4.997, 20.063], [3.932, 8.687, 17.615], [3.594, 1.57, 16.709], [8.952, 10.313, 21.733], [1.021, 3.086, 17.783], [5.924, 0.445, 17.897], [6.556, 8.562, 23.75], [0.253, 1.608, 20.148], [3.216, 6.725, 18.54], [1.304, 1.566, 23.748], [5.386, 5.385, 19.989], [9.56, 8.677, 17.794], [5.822, 3.234, 18.028], [3.75, 5.062, 23.692], [8.996, 1.558, 23.693], [3.321, 8.04, 18.457], [0.304, 7.112, 17.931], [8.896, 3.618, 19.57], [2.576, 8.629, 19.363], [9.914, 1.119, 15.206], [5.23, 7.304, 13.496], [7.057, 1.951, 15.514], [2.671, 6.401, 12.211], [8.652, 3.689, 17.305], [5.238, 0.479, 15.423], [4.243, 4.044, 13.762], [9.319, 8.439, 13.772], [8.221, 1.058, 18.916], [5.504, 1.358, 20.199], [5.456, 8.355, 16.218]]}, "structure_after_r2SCAN": {"cell_angstrom": [10.5, 10.5, 29.0], "elements": "Si O O Si Si Si Si O O Si Si O Si O O O O O O Si O O Si O O O O Si O Si O Si O O O O O O Si O O O Si O Si O Si Si O Si O Si Si O O Si O O O O O O O Si O Si O O O O O O O O O Hf Hf Hf O O O Hf O Hf O Hf O Hf Hf Hf O O O Hf O O Hf Hf O O Hf Hf O O O Hf O O Hf O O Hf O O O O O Hf Hf O O Hf O O Hf O O Hf Hf O O O O O O O O O O O Hf O O O C O Ag O Ag Ag O Ag O Ag C O O O Ag", "tags": "000110000011010101110110011001011111011101001111100011011110010010101010121212222212222122112112112121211122111211212122112212222111211211211122111111111111111", "positions_angstrom": [[0.76, 0.581, 5.943], [4.452, 4.374, 8.109], [8.65, 3.185, 6.832], [1.884, 2.922, 13.171], [8.525, 3.789, 10.098], [4.683, 7.5, 6.643], [5.706, 1.906, 6.036], [0.191, 9.733, 6.65], [2.17, 0.05, 5.291], [8.631, 1.666, 6.243], [6.948, 7.127, 10.903], [3.662, 7.806, 10.694], [9.533, 9.768, 7.792], [10.441, 6.163, 12.781], [4.379, 6.017, 6.03], [6.996, 8.466, 14.767], [1.183, 1.844, 6.868], [1.828, 10.367, 10.668], [0.553, 3.66, 12.665], [7.54, 1.832, 11.714], [5.341, 3.475, 5.771], [5.609, 10.099, 9.406], [5.871, 4.284, 10.814], [3.704, 10.429, 7.546], [3.813, 7.754, 7.999], [4.295, 10.424, 11.752], [8.373, 7.243, 11.628], [9.352, 4.511, 7.436], [2.787, 3.875, 6.132], [9.774, 4.67, 12.818], [4.206, 8.718, 5.652], [8.553, 8.33, 15.163], [10.144, 9.915, 9.285], [8.881, 7.05, 16.157], [6.384, 3.092, 11.883], [8.255, 1.995, 13.123], [7.197, 1.58, 5.493], [6.147, 8.433, 11.394], [3.278, 4.345, 9.211], [6.126, 5.795, 11.382], [8.646, 0.603, 7.486], [4.271, 4.069, 10.529], [1.56, 3.396, 7.08], [2.054, 3.38, 8.625], [2.96, 7.39, 9.344], [5.178, 4.786, 13.54], [9.742, 7.58, 12.404], [3.083, 0.779, 11.057], [1.515, 8.144, 9.197], [7.62, 7.162, 7.791], [9.89, 1.242, 5.25], [4.726, 0.668, 8.576], [5.67, 9.915, 11.027], [2.507, 1.922, 12.062], [8.622, 8.436, 7.788], [0.81, 9.217, 10.168], [7.142, 6.965, 9.317], [3.801, 1.412, 9.715], [3.074, 4.159, 13.311], [9.582, 4.357, 9.032], [0.354, 4.46, 6.801], [0.189, 8.508, 11.493], [4.675, 0.869, 5.316], [4.265, 4.461, 6.485], [8.472, 2.192, 10.428], [3.661, 10.243, 5.921], [2.589, 5.784, 9.363], [8.454, 5.859, 7.207], [8.881, 4.526, 11.473], [5.608, 1.663, 7.653], [6.98, 4.124, 9.629], [6.298, 7.531, 6.904], [3.571, 3.36, 18.806], [6.668, 1.3, 23.711], [9.101, 9.51, 16.14], [5.23, 1.298, 22.186], [6.976, 10.097, 19.66], [10.486, 4.794, 22.181], [6.342, 10.047, 21.899], [9.113, 4.792, 23.65], [3.816, 6.554, 21.706], [10.48, 1.298, 22.182], [6.838, 0.414, 11.55], [5.228, 8.3, 22.191], [3.814, 10.052, 21.703], [7.815, 10.047, 23.283], [9.074, 3.038, 21.698], [1.407, 6.613, 19.576], [7.818, 6.546, 23.284], [7.819, 3.043, 23.281], [5.824, 8.333, 20.088], [0.6, 9.864, 17.967], [3.857, 8.304, 23.663], [7.552, 1.867, 17.412], [8.509, 5.686, 18.9], [9.068, 6.548, 21.699], [1.406, 10.13, 19.68], [4.569, 1.497, 18.521], [1.416, 8.299, 23.71], [4.684, 2.74, 14.09], [2.565, 6.548, 23.288], [1.763, 2.868, 19.674], [6.351, 3.046, 21.89], [2.841, 0.974, 19.408], [8.752, 4.472, 14.051], [8.095, 5.347, 16.983], [1.102, 3.046, 21.89], [6.674, 4.794, 23.711], [6.985, 3.385, 14.269], [0.246, 8.275, 20.057], [3.652, 4.485, 16.402], [2.567, 3.046, 23.285], [1.686, 2.382, 14.65], [6.644, 4.626, 15.767], [1.094, 6.548, 21.897], [8.086, 8.45, 18.926], [1.092, 10.049, 21.897], [6.927, 6.641, 19.725], [2.563, 10.049, 23.287], [9.109, 8.298, 23.654], [6.312, 6.264, 17.751], [2.505, 2.898, 16.432], [3.858, 1.299, 23.66], [3.824, 3.045, 21.702], [4.889, 4.754, 17.981], [6.343, 6.549, 21.9], [1.422, 4.796, 23.711], [10.479, 8.299, 22.183], [5.234, 4.796, 22.187], [0.921, 4.736, 20.057], [4.025, 8.536, 17.714], [3.694, 1.379, 16.674], [9.065, 10.049, 21.697], [1.138, 2.91, 17.828], [6.093, 0.191, 17.847], [6.669, 8.297, 23.714], [0.426, 1.343, 20.126], [3.404, 6.504, 18.562], [1.416, 1.302, 23.712], [5.574, 5.118, 19.955], [9.79, 8.41, 17.873], [5.991, 2.993, 17.974], [3.862, 4.797, 23.656], [9.108, 1.293, 23.656], [3.479, 7.824, 18.547], [0.539, 6.843, 17.894], [9.062, 3.399, 19.496], [2.742, 8.351, 19.501], [9.219, 0.688, 14.646], [5.824, 6.713, 14.329], [7.067, 1.789, 15.438], [3.518, 6.403, 12.274], [8.731, 3.448, 17.163], [5.183, 0.37, 15.264], [4.313, 3.866, 13.688], [9.442, 8.349, 13.796], [8.338, 0.873, 18.929], [5.616, 1.092, 20.157], [5.779, 8.473, 16.535]]}, "run_times": ["melt and quench of 2 cells with the learned potential PET-MAD, 64 runs (159 atoms): 2,135 to 7,452 s each on 4 vCPUs (AMD EPYC, Intel Xeon).", "r²SCAN relaxation, 126 runs (159 atoms): 114 to 886 s each on 16 vCPUs (AMD EPYC, Intel Xeon).", "HSE06 single point, 4 runs (159 atoms): 567 to 666 s each on 16 vCPUs (AMD EPYC, Intel Xeon)."]}